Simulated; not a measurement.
{"formula": "Au4ICl3", "space_group": "Cmm2", "property": "effective masses", "method": {"name": "r²SCAN+rVV10 without spin–orbit coupling or phonons, as the bare bands' conductivity masses, averaged over each edge's carriers at 300 K", "program": "The DFT code and BoltzTraP2 26.3.1", "known_error": "In our tests against HSE06 with spin–orbit coupling, r²SCAN's mean masses were 8% off for the electrons of 12 semiconductors and 13% off for the holes of nine, which were mostly too light."}, "notes": ["The layers lie in the ab plane.", "A carrier's mass is the harmonic mean over directions.", "The distance to the next band is the least at one k-point, among the states within 0.1 eV of the edge.", "Spin–orbit coupling on its heavy atoms can change the masses markedly.", "The remaining notes are on the crystal's structure and ground state.", "In our tests on compounds of Rh, Ir, Pd, Pt or Au with oxygen or a halogen, the gap in r²SCAN+rVV10 was typically 30 to 50% narrower than HSE06's, which may itself be too wide."], "values": {"electron_mass_mₑ": 0.96, "electron_masses_by_direction_mₑ": {"along a": 0.82, "along b": 0.89, "along c": 1.2}, "electron_mass_within_layers_mₑ": 0.85, "electron_density_of_states_mass_mₑ": 1.1, "effective_density_of_conduction_states_at_300_K_per_cm3": 2.8e+19, "conduction_bottom_at": "Γ", "distance_to_the_next_conduction_band_eV": 0.61, "hole_mass_mₑ": 0.7, "hole_masses_by_direction_mₑ": {"along a": 0.4, "along b": 0.58, "along c": 15}, "hole_mass_within_layers_mₑ": 0.47, "hole_density_of_states_mass_mₑ": 1.0, "effective_density_of_valence_states_at_300_K_per_cm3": 2.7e+19, "valence_top_at": "Γ", "distance_to_the_next_valence_band_eV": 0.27}, "structure": {"cell": {"a": 5.943, "b": 6.04, "c": 11.675}, "sites": [["Au", "4d", 0.2513, 0, 0], ["Au", "4e", 0, 0.2511, 0.4663], ["I", "2a", 0, 0, 0.8182], ["Cl", "2a", 0, 0, 0.315], ["Cl", "2b", 0, 0.5, 0.159], ["Cl", "2b", 0, 0.5, 0.6196]], "relaxed_in": "r²SCAN+rVV10", "starting_structure": "a calculated one from the Open Quantum Materials Database"}, "ground_state": {"method": "r²SCAN+rVV10", "program": "dft", "energy_above_hull_meV_per_atom": 28, "magnetic_order": "none"}, "run_times": {"this_property": ["r²SCAN+rVV10 single point with band energies, 2 runs (8 atoms, 50 k-points): 22 s (bands at 62 k-points) and 40 s (bands at 77 k-points) on 4 vCPUs (Intel Xeon).", "r²SCAN+rVV10 single point with band energies, 4 runs (8 atoms, 50 k-points): from 20 s (bands at 320 k-points) to 37 s (bands at 276 k-points) on 16 vCPUs (Intel Xeon), summing to 1.9 min.", "BoltzTraP2, band interpolation and Boltzmann transport (8 atoms, 4 bands, 641 irreducible k-points): 17 s on 4 vCPUs (Intel Xeon).", "Together these used 35 vCPU-minutes."]}}